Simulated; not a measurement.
{"formula": "BaNi2Cu3", "space_group": "Cmcm", "property": "plasma frequency and Fermi velocity", "method": {"name": "r²SCAN", "program": "The DFT code and BoltzTraP2 26.3.1", "known_error": "In our tests on 28 metals, its plasma frequencies missed the measured ones by 13% in the median and were mostly too high, most of all in the magnets Fe and FeSn, at 1.7 and 2.6 times the measured."}, "notes": ["BoltzTraP2 interpolated the bands from 1215 irreducible k-points. The sums over the Fermi surface are at 300 K, without spin–orbit coupling. The plasma frequency is Drude's, unscreened. All electrons are taken to have one mean free path λ, which isn't calculated. Correlations that make electrons heavier are left out."], "values": {"plasma_frequency_eV": 2.76, "rms_fermi_velocity_1e5_m_per_s": 2.6, "resistivity_times_mean_free_path_1e-16_ohm_m2": 18.0, "lowest_plasma_frequency_eV": 1.89, "highest_plasma_frequency_eV": 3.31, "resistivity_times_mean_free_path_along_best_axis_1e-16_ohm_m2": 13.3, "resistivity_times_mean_free_path_along_worst_axis_1e-16_ohm_m2": 35.0}, "structure": {"cell": {"a": 10.158, "b": 7.944, "c": 4.898}, "sites": [["Ba", "4c", 0, 0.17, 0.25], ["Ni", "8e", 0.2998, 0, 0], ["Cu", "4c", 0, 0.5706, 0.25], ["Cu", "8g", 0.2059, 0.7633, 0.25]], "relaxed_in": "r²SCAN", "starting_structure": "a calculated one from the Alexandria database"}, "ground_state": {"method": "r²SCAN", "program": "dft", "energy_above_hull_meV_per_atom": 34, "magnetic_order": "none"}, "notes_on_the_results": {"notes": ["The plasma frequency is 3.31 eV along c, 2.89 along b and 1.89 along a, with a root mean square of 2.76. On their own k-mesh, these sums have 0.71 states per eV and atom at the Fermi level.", "The resistivity times λ is 13.3 × 10⁻¹⁶ Ω m² along c, 16.0 along b and 35.0 along a, with a harmonic mean of 18.0."]}, "run_times": {"this_property": ["r²SCAN single point with band energies, 4 runs (12 atoms, 240 k-points): from 53 s (bands at 75 k-points) to 2.2 min (bands at 456 k-points) on 4 vCPUs (Intel Xeon), summing to 6.2 min.", "r²SCAN single point with band energies, 3 runs (12 atoms, 240 k-points): from 18 s (bands at 320 k-points) to 43 s (bands at 608 k-points) on 16 vCPUs, summing to 95 s.", "r²SCAN single point with band energies (12 atoms, 240 k-points, bands at 607 k-points): 4 s on one H100 GPU.", "BoltzTraP2, band interpolation and Boltzmann transport, 4 runs (12 atoms, 10 bands): from 3 s (75 irreducible k-points) to 9 s (1,215 irreducible k-points) on 4 vCPUs (Intel Xeon), summing to 19 s.", "Together these used 51 vCPU-minutes and 4 s of an H100."]}}